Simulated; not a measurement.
{"formula": "BaCu2P4", "space_group": "Fddd", "property": "plasma frequency and Fermi velocity", "method": {"name": "r²SCAN", "program": "The DFT code and BoltzTraP2 26.3.1", "known_error": "In our tests on 28 metals, its plasma frequencies missed the measured ones by 13% in the median and were mostly too high, most of all in the magnets Fe and FeSn, at 1.7 and 2.6 times the measured."}, "notes": ["BoltzTraP2 interpolated the bands from 147 irreducible k-points. The sums over the Fermi surface are at 300 K, without spin–orbit coupling. The plasma frequency is Drude's, unscreened. All electrons are taken to have one mean free path λ, which isn't calculated. Correlations that make electrons heavier are left out."], "caution": "Some of these results are doubtful; see the notes after them.", "values": {"plasma_frequency_eV": 1.46, "rms_fermi_velocity_1e5_m_per_s": 3.97, "resistivity_times_mean_free_path_1e-16_ohm_m2": 97.1, "lowest_plasma_frequency_eV": 1.37, "highest_plasma_frequency_eV": 1.56, "resistivity_times_mean_free_path_along_best_axis_1e-16_ohm_m2": 91.7, "resistivity_times_mean_free_path_along_worst_axis_1e-16_ohm_m2": 104}, "structure": {"origin_choice": 2, "cell": {"a": 5.436, "b": 10.205, "c": 18.949}, "sites": [["Ba", "8a", 0.125, 0.125, 0.125], ["Cu", "16g", 0.125, 0.125, 0.5033], ["P", "32h", 0.0578, 0.3154, 0.5707]], "relaxed_in": "r²SCAN", "starting_structure": "a calculated one from the Materials Project"}, "ground_state": {"method": "r²SCAN", "program": "dft", "energy_above_hull_meV_per_atom": 0, "magnetic_order": "none"}, "notes_on_the_results": {"notes": ["The plasma frequency is 1.56 eV along b, 1.43 along c and 1.37 along a, with a root mean square of 1.46.", "The resistivity times λ is 91.7 × 10⁻¹⁶ Ω m² along b, 96.2 along c and 104 along a, with a harmonic mean of 97.1.", "In this method it has few carriers, whose number rests on a slight overlap of the bands, so these figures are only rough."]}, "run_times": {"this_property": ["r²SCAN single point with band energies, 3 runs (14 atoms, 192 k-points): from 10 s (bands at 65 k-points) to 21 s (bands at 320 k-points) on 16 vCPUs (AMD EPYC), summing to 44 s.", "BoltzTraP2, band interpolation and Boltzmann transport, 2 runs (14 atoms, 4 bands): 2 s (65 irreducible k-points) and 2 s (147 irreducible k-points) on 4 vCPUs (AMD EPYC).", "Together these used 12 vCPU-minutes."]}}